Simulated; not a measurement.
{"formula": "Ba4SnBi4", "space_group": "P4_2/nmc", "property": "plasma frequency and Fermi velocity", "method": {"name": "r²SCAN+rVV10", "program": "The DFT code and BoltzTraP2 26.3.1", "known_error": "In our tests on 28 metals, its plasma frequencies missed the measured ones by 13% in the median and were mostly too high, most of all in the magnets Fe and FeSn, at 1.7 and 2.6 times the measured."}, "notes": ["BoltzTraP2 interpolated the bands from 3420 irreducible k-points. The sums over the Fermi surface are at 300 K, without spin–orbit coupling. The plasma frequency is Drude's, unscreened. All electrons are taken to have one mean free path λ, which isn't calculated. Correlations that make electrons heavier are left out."], "caution": "Some of these results are doubtful; see the notes after them.", "values": {"plasma_frequency_eV": 0.42, "rms_fermi_velocity_1e5_m_per_s": 1.94, "resistivity_times_mean_free_path_1e-16_ohm_m2": 588, "lowest_plasma_frequency_eV": 0.26, "highest_plasma_frequency_eV": 0.48, "resistivity_times_mean_free_path_along_best_axis_1e-16_ohm_m2": 464, "resistivity_times_mean_free_path_along_worst_axis_1e-16_ohm_m2": null}, "structure": {"origin_choice": 2, "cell": {"a": 10.207, "c": 7.41}, "sites": [["Ba", "8g", 0.25, 0.0133, 0.5548], ["Sn", "2a", 0.75, 0.25, 0.75], ["Bi", "8g", 0.25, 0.5106, 0.0348]], "relaxed_in": "r²SCAN+rVV10", "starting_structure": "a calculated one from the Alexandria database"}, "ground_state": {"method": "r²SCAN+rVV10", "program": "dft", "energy_above_hull_meV_per_atom": 41, "magnetic_order": "none"}, "notes_on_the_results": {"notes": ["The plasma frequency is 0.48 eV in the ab plane and 0.26 along c, with a root mean square of 0.42. On their own k-mesh, these sums have 0.077 states per eV and atom at the Fermi level.", "The resistivity times λ is 464 × 10⁻¹⁶ Ω m² in the ab plane and 1300 along c, with a harmonic mean of 588. A product of over 999 isn't given as a value, since it is only rough, and the k-mesh's noise can make it far too low.", "In this method it has few carriers, whose number rests on a slight overlap of the bands, so these figures are only rough.", "The remaining notes are on the crystal's structure and ground state.", "The ground state's bands, in r²SCAN+rVV10, touch or overlap only slightly, and that functional can close a real gap.", "Spin–orbit coupling takes the ground state's density of states at the Fermi level from 0.08 to 0.13 per eV per atom."]}, "run_times": {"this_property": ["r²SCAN+rVV10 single point with band energies, 15 runs (18 atoms, 72 k-points): from 14 s (bands at 24 k-points) to 3.1 min (bands at 1,300 k-points) on 16 vCPUs, summing to 20 min.", "BoltzTraP2, band interpolation and Boltzmann transport, 6 runs (18 atoms, 6 bands): from 2 s (24 irreducible k-points) to 11 s (1,300 irreducible k-points) on 4 vCPUs (Intel Xeon), summing to 23 s.", "BoltzTraP2, band interpolation and Boltzmann transport (18 atoms, 6 bands, 3,420 irreducible k-points): 56 s on 32 vCPUs (AMD EPYC).", "Together these used 5.8 vCPU-hours."]}}